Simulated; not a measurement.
{"formula": "Pd12Ag5Au", "space_group": "C2/m", "property": "Bader charges", "method": {"name": "r²SCAN, with Bader's analysis of the density", "program": "our DFT code", "known_error": "In our tests on over 100 crystals, our DFT code's and VASP's mean charges of an element differed by 0.01 e in the median, and by about 0.3 e at most, in perchlorates, where our DFT code's match a calculation with all the electrons."}, "notes": ["A Bader charge is not an oxidation state: in a salt it's usually smaller, and in an alloy it also counts how the atoms share the space.", "Our own script averages the atoms' charges, and gives any maximum of the density on a bond between two like atoms of a non-metal or metalloid to those atoms.", "Electrons between the atoms, as in an electride, count as an atom's unless the density has a maximum there.", "The values leave out spin–orbit coupling."], "structure": {"cell": {"a": 14.477, "b": 8.399, "c": 4.892, "beta": 108.53}, "sites": [["Pd", "4g", 0, 0.3322, 0], ["Pd", "4h", 0, 0.1676, 0.5], ["Pd", "8j", 0.1667, 0.1672, 0.3328], ["Pd", "8j", 0.167, 0.3321, 0.833], ["Ag", "2a", 0, 0, 0], ["Ag", "4i", 0.1665, 0, 0.8329], ["Ag", "4i", 0.3327, 0, 0.6671], ["Au", "2d", 0, 0.5, 0.5]], "relaxed_in": "r²SCAN", "starting_structure": "a calculated one from the Alexandria database"}, "values": {"mean_charges_e": {"Pd": -0.05, "Ag": 0.15, "Au": -0.18}, "mean_basin_volumes_Å3": {"Pd": 15.7, "Ag": 15.1, "Au": 17.5}}, "ground_state": {"method": "r²SCAN", "program": "our DFT code", "energy_above_hull_meV_per_atom": 19, "magnetic_order": "none"}, "run_times": {"this_property": ["Our DFT code, r²SCAN single point with Bader charges (18 atoms, 768 k-points): 75 s on 16 vCPUs (AMD EPYC)."]}}